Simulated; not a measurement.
{"formula": "PbCdIn2I6", "space_group": "R3", "property": "relaxed structure and formation energy", "method": {"name": "r²SCAN+rVV10", "program": "dft"}, "notes": ["A learned potential took the relaxation's first steps, and DFT finished it. No distortion of lower symmetry was looked for, except any that an order of spins or orbitals brings, so the crystal may be unstable against one.", "The values with spin–orbit coupling rest on a further run, with no atom moved. All the others leave it out. In our tests on four compounds of Pb, formation energies lay 0.12 eV per atom below measured enthalpies on average without the coupling, and 0.03 below with it.", "The hull is built from a list of measured and predicted phases of these elements, in the same method. Most of those were relaxed by a learned potential and then loosely by DFT, which in a few left the potential's cell as it was.", "Without spin–orbit coupling, which lowers free atoms of Tl, Pb, Bi and Po, the cohesive energy is too high.", "A label such as In1 counts that element's sites, in the structure's order.", "Our list of phases has no other structure of this formula, so none was compared.", "Without spin–orbit coupling, the gap in r²SCAN+rVV10 of a compound of Pb, Bi or Po can be far wider than the real one, as it is in PbTe and Bi₂Te₃.", "With spin–orbit coupling a gap in r²SCAN+rVV10 is usually too narrow, so it needn't be nearer the real one than the gap without."], "structure": {"cell": {"a": 8.356, "c": 20.712}, "sites": [["Pb", "3a", 0, 0, 0], ["Cd", "3a", 0, 0, 0.5005], ["In", "3a", 0, 0, 0.2066], ["In", "3a", 0, 0, 0.709], ["I", "9b", 0.0234, 0.6156, 0.2555], ["I", "9b", 0.068, 0.3389, 0.0928]], "relaxed_in": "r²SCAN+rVV10", "before_relaxation": {"source": "a calculated one from the Alexandria database", "space_group": "R3", "cell": {"a": 8.398, "c": 21.639}, "sites": [["Pb", "3a", 0, 0, 0], ["Cd", "3a", 0, 0, 0.4995], ["In", "3a", 0, 0, 0.2015], ["In", "3a", 0, 0, 0.7024], ["I", "9b", 0.021, 0.6163, 0.2553], ["I", "9b", 0.0619, 0.3358, 0.0951]]}}, "values": {"formation_energy_eV_per_atom": -0.565, "energy_above_hull_meV_per_atom": 76, "cohesive_energy_eV_per_atom": 2.41, "band_gap_eV": 1.66, "gap_is_direct": false, "least_direct_gap_eV": 1.78, "density_g_per_cm3": 5.21, "volume_Å3_per_atom": 41.74, "magnetic_order": "none", "formation_energy_with_spin_orbit_eV_per_atom": -0.529, "band_gap_with_spin_orbit_eV": 1.46, "least_direct_gap_with_spin_orbit_eV": 1.54, "dimensions_of_bonding": 3, "is_polar": true, "nearest_neighbours_Å": {"Cd–I": 2.95, "Pb–I": 3.16, "In–I": 3.46}, "neighbours": {"Pb": "6 I (3 at 3.16 and 3 at 3.23 Å) [PbI₆ octahedron, angles 87 to 96°]", "Cd": "6 I (3 at 2.95 and 3 at 3.02 Å) [CdI₆ octahedron, angles 87 to 95°]", "In1": "6 I (3 at 3.47 and 3 at 3.51 Å)", "In2": "6 I (3 at 3.46 and 3 at 3.49 Å)", "I1": "1 Cd at 3.02 Å, 1 Pb at 3.16 Å and 2 In at 3.46 and 3.47 Å", "I2": "1 Cd at 2.95 Å, 1 Pb at 3.23 Å and 2 In at 3.49 and 3.51 Å"}, "lowest_mixture_of_other_formulas": [{"formula": "InI", "space_group": "Cmcm", "share_of_atoms": 0.4, "formation_energy_eV_per_atom": -0.522, "structure_is_from": "the Materials Project"}, {"formula": "CdI2", "space_group": "P6_3mc", "share_of_atoms": 0.3, "formation_energy_eV_per_atom": -0.71, "structure_is_from": "the Materials Project"}, {"formula": "PbI2", "space_group": "P6_3mc", "share_of_atoms": 0.3, "formation_energy_eV_per_atom": -0.732, "structure_is_from": "the Materials Project"}], "energy_above_that_mixture_meV_per_atom": 76}, "notes_on_the_results": {"notes": ["Through its 6 I, Pb shares a face with 1 In, edges with 3 In, and corners with 6 Cd and 3 In. Through its 6 I, Cd shares a face with 1 In, edges with 3 In, and corners with 6 Pb and 3 In. Through its 6 I, In1 shares a face with 1 Pb, edges with 3 Cd, and corners with 3 Pb and 6 In (In–I–In 115 to 119°). Through its 6 I, In2 shares a face with 1 Cd, edges with 3 Pb, and corners with 3 Cd and 6 In (In–I–In 115 to 119°).", "The formation energy is relative to fcc Pb, hcp Cd, fcc In and solid I₂.", "No moments survive from a start with parallel spins.", "The band gap is indirect, from the zone-boundary point k = (0, 0, 1.5) to the zone-boundary point k = (0.5, 0, 0.5). The least direct gap lies at the zone-boundary point k = (0.5, 0, 0.5). Here k is in the reciprocal axes of the conventional cell."], "on_the_method": {"known_error": "On compounds with a large volume per atom in our tests, it missed measured formation enthalpies by 0.06 eV per atom and volumes by 1.7% on average. Its competing phases and elements may have used any of our builds. Put on one zero, their energies agreed within 0.13 meV per atom in nine of ten, but about one magnetic run in fifty ended in another state."}}, "run_times": {"relaxation_and_ground_state": ["The learned potential PET-MAD, first guess at the structure, which DFT may not use (10 atoms): 10 s on 4 vCPUs (Intel Xeon).", "r²SCAN+rVV10 single point, 2 runs (10 atoms): 12 s (16 k-points) and 26 s (3×3×3 k-mesh, spin-polarised) on 4 vCPUs (Intel Xeon).", "r²SCAN+rVV10 relaxation, 2 runs (10 atoms): 10 s (98 k-points, 2 steps) and 15 s (3×3×3 k-mesh, 8 steps) on 16 vCPUs (Intel Xeon).", "r²SCAN+rVV10 single point with band energies, 2 runs (10 atoms, 3×3×3 k-mesh): 6 s (bands at 44 k-points) and 10 s (bands at 33 k-points) on 16 vCPUs.", "r²SCAN+rVV10 single point with band energies (10 atoms, 3×3×3 k-mesh, bands at 15 k-points): 32 s on 4 vCPUs (Intel Xeon).", "r²SCAN+rVV10+SOC single point with band energies, 2 runs (10 atoms, 16 k-points): 8 s (bands at 9 k-points) and 29 s (with a search for the band edges over many further k-points) on 16 vCPUs.", "Together these used 26 vCPU-minutes."]}}